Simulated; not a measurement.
{"title": "A matched pair for the selective deposition of SiO₂: Si(OH)(OtBu)₃, with SiMe₃(NMe₂) as the inhibitor, on Cu(111) and on SiO₂", "precursor": "Si(OH)(OtBu)₃ [tris(tert-butoxy)(hydroxy)silane]", "inhibitor": "SiMe₃(NMe₂) [(dimethylamino)trimethylsilane]", "co-reactant": "H₂O [water]", "series": ["Selective deposition: Si(OH)(OtBu)₃ [tris(tert-butoxy)(hydroxy)silane], after SiMe₃(NMe₂) [(dimethylamino)trimethylsilane], on two surfaces. The first is each member in turn, and the second is amorphous SiO₂ with 4.1 OH per nm²", "Selective deposition: each precursor, after SiMe₃(NMe₂) [(dimethylamino)trimethylsilane], on two surfaces. The first is bare Cu(111), and the second is amorphous SiO₂ with 4.1 OH per nm²"], "method": "Plane-wave PAW DFT, on periodic slabs. Learned potentials quenched any glass and proposed the poses and paths, and r²SCAN+rVV10 refined the lowest, so it gives the structures, bond lengths and charges. The other functionals' energies are single points on those structures, with hybrids only where the slab has a gap. A lower pose or path may exist, and only a few sorts of first reaction were searched. On a layer those were up to three sorts at what is left of the surface, and one attack on the inhibitor.", "known_errors": "Such calculations failed our test of whether they predict a measured selectivity. A kinetic rule, which we fixed beforehand, turned their energies into a call of growth on one surface, on the other, or with no selectivity. It was right for 22 of 50 published cases (44%), where always saying “no selectivity” is right for 25. Of the 25 selective cases it got 6 and had 3 backwards, and it called 9 of the other 25 selective. Where all the functionals agreed it was right for 19 of 38. On 24 further cases it got 11, as does that same guess. This tests the slabs, the energies and that rule together, and says nothing of any one energy's accuracy. The simpler comparisons of rates that are given here weren't tested themselves, and neither they nor the methods' agreement should be read as a forecast of whether or where a film grows. Each surface is one small, ideal patch, which is taken to stay as it is. A rate is that of the most reactive site that was found, however scarce, so a face with few such sites can seem as reactive as one with many. Steps, grain boundaries, dirt, later reactions, the precursor's decomposition in the gas and the growth of nuclei are left out, so a ratio of first steps' rates isn't a film's selectivity. This method's transition states missed our check against measurements: r²SCAN+rVV10 put 18 of 19, mostly of small molecules on silicon and metals, lower against the gas than experiments do, and was off by 0.38 eV on average (76% of their mean size, or 3.7 decades in a rate at 250 °C), and rev-vdW-DF2 by 0.30 eV (59%). A second check judged r²SCAN+rVV10's mean errors by pass marks that we fixed beforehand. Its measurements are mostly of small molecules, and its desorptions mostly of weakly bound ones, near 200 K. The 55 free-energy barriers to desorption from metals were 22% off, mostly too high, which passes, but is no better than guessing one value for all (rev-vdW-DF2 was 30% off, mostly too low, and misses). Without Au and Ag r²SCAN+rVV10's error is 32%, which would miss. The 31 on bare oxides and graphite were 18% off, which passes (rev-vdW-DF2 was 29% off, and misses). The 20 prefactors of desorption were 1.5 decades off, mostly too high, which only just passes, but is no better than guessing one value for all. The 16 free-energy barriers to a first reaction on metals were 26% off, mostly too low, which misses (rev-vdW-DF2 was 26% off, mostly too low, and misses). The 14 free-energy barriers to a layer's decomposition on metals were 51% off, mostly too high, which misses, and is no better than guessing one value for all (rev-vdW-DF2 was 50% off, and misses). The worst was four times too high, in a perfect layer that left its fragments no free site, and 3 more layers gave no value. The 10 chances that a precursor reacts at a collision were 4.2 decades off, too high in 8, which misses, and is no better than guessing one value for all (rev-vdW-DF2 was 4.0 decades off, too high in 8, and misses). About half of those references are our estimates from the dose that saturates a face, whereas the calculation is for its best site. The 12 chances that H₂ or CH₄ reacts at a collision with a metal were 1.6 decades off, too high in 12, which passes (rev-vdW-DF2 was 1.0 decades off, too high in 10, and passes). The 43 full layers' densities were 27% off, which misses. On metals the outcome was right for 42 of 43 molecules that react on heating, and 18 of 27 that leave whole, which misses. Another 5 of its slowest cases hadn't ended. No rate was checked for a precursor of Mo, Ru or Hf, on a native oxide, or for any precursor on a layer. The SiO₂ slab isn't in its lowest form. The values here count from the slab as it was prepared, unless they say otherwise.", "definitions": "Energies are electronic ones, in eV, with no zero-point term. A binding energy, a top and a reaction energy count from the surface and the molecule apart, and are negative where they lie lower. A reaction's top is its highest saddle, or what stands in for one, and its products may lie higher still. Its barrier is that top above the whole molecule's bound state, as it's given. No barrier was searched between that state and the gas or a path's start, so the desorption barrier is taken as the binding's size. A reaction's values are those of the site where its path was followed, and its product may lie lower at another. A table of the fastest reaction's rates takes each method's own fastest at each temperature. But on a layer each reaction's way in from the gas was followed too, and gives the top where it's the harder step. A layer's loss counts from the intact layer, with any co-reactant apart. It's that of one of the better-held molecules, so a weaker one may go sooner, and the last ones later. A method that has no value for it is given r²SCAN+rVV10's in the fates. Those and the uptakes are a freshly dosed layer's, before any co-reactant. A star marks what is bound to the surface, and ·H a molecule or ligand that has taken up a hydrogen.", "rates": {"about": "Rates are by transition-state theory, from each named method's energies on r²SCAN+rVV10's structures, with a value for each temperature. The spread is the range of the methods' logarithms. rev-vdW-DF2 and optB88-vdW are close kin, so their agreement shows little. Gases are ideal, with their translation, rigid rotation, symmetry number and spin. Calculated vibrations are r²SCAN+rVV10's harmonic ones, of the whole molecule and of the surface's light atoms that it engages. A small imaginary one counts as real, and any under 50 cm⁻¹ is raised to that. Estimated vibrations come from a rule of ours, which turns a gas's rigid motions into soft vibrations and is fitted to calculated ones, so their prefactors are only typical ones. On 919 calculated states, most of them outside that fit, it misses the free energy's thermal part by 12% on average (about 13-fold in a rate at 280 °C), and by far more with bulky ligands, so it's shifted to match a like calculated state where there is one. For a bulky precursor that is bonded or reacting on an insulator's layer, that shift instead comes from fits of ours to how tightly its structure is held, made on about 4,000 calculated states. With each face left out in turn, they miss those states' thermal part by 5% on average (about threefold in a rate at 250 °C). They're less sure in the most crowded states, and at a top that is no saddle. Every site is taken to cover 0.2 nm², to match the calculated one, to ignore its neighbours and to trap each molecule that strikes it while it's empty. Desorption follows from that by detailed balance. “At once” marks a constant over kT/h, about 10¹³ s⁻¹, where this theory fails and no spread is given. A reaction's rate is how fast an unreacted site is converted for good, if that were its only reaction. A product can fall back until its by-product leaves, or until a further step uses it up, which is assumed to take a second. Only the time that a site spends unreacted is counted, so a rate can exceed that step's. A layer's group that leaves as a molecule counts as lost only once it's in the gas. An H atom that splits off an arriving molecule on a metal is assumed not to return. The rate includes the wait for a molecule, so it can't exceed the collisions, and methods that all reach that limit may still differ on the barrier. Tunnelling, other conformers and a weakly bound molecule's free gliding are left out, so the spread isn't the whole error. These are single steps on an ideal face, and not rates of growth.", "celsius": [150, 250, 350], "pressures_Pa": {"precursor": 10, "inhibitor": 100, "co-reactant": 100}}, "surfaces": {"Cu(111)": {"is": "bare Cu(111)", "work_function_eV": {"r²SCAN+rVV10": 4.94}}, "SiO₂": {"is": "amorphous SiO₂ with 4.1 OH per nm²", "note": "This is one patch of 1.5 nm² of one glass, whose sites differ from each other and from other patches'. It has strained small rings, and hollows about 5 Å deep.", "slab's_band_edges_from_the_vacuum_eV": {"r²SCAN+rVV10": {"highest_filled": -8.15, "lowest_empty": -1.93}, "HSE06-D3(BJ)": {"highest_filled": -9.09, "lowest_empty": -1.75}}}}, "precursor_on_the_clean_surfaces": {"Cu(111)": {"cell": "1.48 nm², 108 atoms before the gas, 3×3 k-points and 540 eV", "whole_molecule": {"held_by": "1 bond between its O and the face's Cu", "shortest_distances_Å": {"its O to the face's Cu": 2.11}, "bader_charge_of_the_bound_molecule_e": -0.05, "binding_energy_eV": {"r²SCAN+rVV10": -1.31, "rev-vdW-DF2": -0.94, "optB88-vdW": -1.22, "spread": "0.37 eV (28%)"}, "vibrations": "calculated", "desorption": {"log10_prefactor_per_second_at_250_C": 18.3, "log10_rate_constant_per_second": {"r²SCAN+rVV10": [3.4, 6.3, 8.2], "rev-vdW-DF2": [7.8, 9.9, 11.2], "optB88-vdW": [4.4, 7.1, 8.9], "spread": [4.4, 3.6, 3.0]}}}, "fastest_reaction_by_r²SCAN+rVV10_at_250_C": {"equation": "Si(OH)(OtBu)₃ → C₁₂H₂₇O₄Si* + H*, by O–H scission", "doubts": ["Some of these results are doubtful; see the notes after them."], "sort": "scission of its O–H bond", "lengths_at_its_top_Å": {"O–H, parting": 1.36}, "bader_charge_of_the_gas's_atoms_at_its_end_e": -0.99, "barrier_eV": {"r²SCAN+rVV10": 0.89, "rev-vdW-DF2": 0.97, "optB88-vdW": 1.01, "spread": "0.12 eV (13%)"}, "top_eV": {"r²SCAN+rVV10": -0.41, "rev-vdW-DF2": 0.03, "optB88-vdW": -0.22, "spread": "0.44 eV (107%)"}, "reaction_energy_eV": {"r²SCAN+rVV10": -1.91, "rev-vdW-DF2": -1.18, "optB88-vdW": -1.46, "spread": "0.73 eV (38%)"}, "vibrations": "calculated", "log10_prefactor_per_second_at_250_C": 12.7, "notes_on_the_results": {"doubts": ["Its reaction energy is that of a lower form of the product, to which no way was calculated."]}}, "log10_rate_of_the_fastest_reaction_per_site_per_second": {"r²SCAN+rVV10": [3.9, 3.6, 2.9], "rev-vdW-DF2": [-0.3, -0.6, -0.7], "optB88-vdW": [2.5, 1.8, 1.3], "spread": [4.2, 4.2, 3.6]}, "other_reactions": [{"equation": "Si(OH)(OtBu)₃ → C₁₂H₂₇O₄Si* + H*, by C–H scission", "doubts": ["Some of these results are doubtful; see the notes after them."], "r²SCAN+rVV10": {"top_eV": 0.14, "reaction_energy_eV": -0.69}, "notes_on_the_results": {"doubts": ["Its reaction energy is that of a lower form of the product, to which no way was calculated."]}}, {"equation": "Si(OH)(OtBu)₃ → Si(OtBu)₃* + OH*", "doubts": ["Some of these results are doubtful; see the notes after them."], "r²SCAN+rVV10": {"reaction_energy_eV": -0.45}, "notes_on_the_results": {"doubts": ["At 250 °C its product mostly falls back.", "Its reaction energy is that of a lower form of the product, to which no way was calculated."]}}]}, "SiO₂": {"cell": "1.45 nm², 101 atoms before the gas, 1×1 k-points and 540 eV", "whole_molecule": {"held_by": "2 hydrogen bonds between its O and the face's H", "shortest_distances_Å": {"its O to the face's H": 1.61}, "bader_charge_of_the_bound_molecule_e": 0.08, "binding_energy_eV": {"r²SCAN+rVV10": -1.54, "rev-vdW-DF2": -1.44, "optB88-vdW": -1.87, "HSE06-D3(BJ)": -1.63, "ωB97M-V": -1.57, "spread": "0.43 eV (28%)"}, "vibrations": "calculated", "desorption": {"log10_prefactor_per_second_at_250_C": 19.8, "log10_rate_constant_per_second": {"r²SCAN+rVV10": [2.5, 5.8, 8.0], "rev-vdW-DF2": [3.6, 6.7, 8.8], "optB88-vdW": [-1.4, 2.7, 5.4], "HSE06-D3(BJ)": [1.4, 4.9, 7.3], "ωB97M-V": [2.2, 5.6, 7.8], "spread": [5.0, 4.0, 3.4]}}}, "fastest_reaction_by_r²SCAN+rVV10_at_250_C": {"equation": "Si(OH)(OtBu)₃ → C₁₂H₂₇O₄Si* + H*, by O–H scission, opening one of the face's Si–O bonds", "doubts": ["Some of these results are doubtful; see the notes after them."], "sort": "scission of its O–H bond", "lengths_at_its_top_Å": {"O–H, parting": 1.16, "O–Si, parting": 1.85, "H–O, forming": 1.24, "O–Si, forming": 1.78}, "bader_charge_of_the_gas's_atoms_at_its_end_e": -0.14, "barrier_eV": {"r²SCAN+rVV10": 1.27, "rev-vdW-DF2": 1.26, "optB88-vdW": 1.32, "HSE06-D3(BJ)": 1.3, "ωB97M-V": 1.3, "spread": "0.06 eV (5%)"}, "top_eV": {"r²SCAN+rVV10": -0.26, "rev-vdW-DF2": -0.18, "optB88-vdW": -0.54, "HSE06-D3(BJ)": -0.33, "ωB97M-V": -0.26, "spread": "0.36 eV (138%)"}, "reaction_energy_eV": {"r²SCAN+rVV10": -1.61, "rev-vdW-DF2": -1.4, "optB88-vdW": -1.84, "HSE06-D3(BJ)": -1.61, "ωB97M-V": -1.69, "spread": "0.44 eV (27%)"}, "vibrations": "calculated", "log10_prefactor_per_second_at_250_C": 12.6, "notes_on_the_results": {"doubts": ["By r²SCAN+rVV10 at 250 °C its product mostly falls back, so its rate rests on the assumed further step, and would be higher if that is quicker.", "Its reaction energy is that of a lower form of the product, to which no way was calculated."]}}, "log10_rate_of_the_fastest_reaction_per_site_per_second": {"r²SCAN+rVV10": [-1.6, -2.0, -2.8], "rev-vdW-DF2": [-1.9, -3.7, -3.6], "optB88-vdW": [-2.2, -1.2, -0.5], "HSE06-D3(BJ)": [-2.0, -2.0, -2.6], "ωB97M-V": [-1.9, -1.3, -2.9], "spread": [0.6, 2.5, 3.1]}, "other_reactions": [{"equation": "O–H* + Si(OH)(OtBu)₃ → O–Si(OH)(OtBu)₂* + tBuOH", "r²SCAN+rVV10": {"top_eV": -0.19, "reaction_energy_with_the_by_product_in_the_gas_eV": -1.13}}, {"equation": "OH* + Si(OH)(OtBu)₃ → C₁₂H₂₇O₄Si* + H₂O", "r²SCAN+rVV10": {"reaction_energy_with_the_by_product_in_the_gas_eV": -0.79, "the_same_with_the_product_settled_to_a_lower_form_which_the_rates_do_not_use_eV": -0.9}}, {"equation": "O–H* + Si(OH)(OtBu)₃ → O–Si(OtBu)₃* + H₂O", "r²SCAN+rVV10": {"top_eV": 0.05, "reaction_energy_with_the_by_product_in_the_gas_eV": -1.06}}]}}, "inhibitor_on_the_clean_surfaces": {"Cu(111)": {"cell": "0.88 nm², 64 atoms before the gas, 4×4 k-points and 510 eV", "whole_molecule": {"held_by": "no bond or hydrogen bond, going by distances", "shortest_distances_Å": {"its N to the face's Cu": 2.36}, "its_most_stretched_bond": "Si–N, by 4%", "bader_charge_of_the_bound_molecule_e": 0.0, "binding_energy_eV": {"r²SCAN+rVV10": -0.93, "rev-vdW-DF2": -0.66, "optB88-vdW": -0.81, "spread": "0.27 eV (29%)"}, "vibrations": "calculated", "desorption": {"log10_prefactor_per_second_at_250_C": 18.0, "log10_rate_constant_per_second": {"r²SCAN+rVV10": [7.8, 9.7, 11.0], "rev-vdW-DF2": [11.0, 12.4, "at once"], "optB88-vdW": [9.2, 10.9, 12.0], "spread": [3.2, 2.7, null]}}}, "fastest_reaction_by_r²SCAN+rVV10_at_250_C": {"equation": "SiMe₃(NMe₂) → C₅H₁₄NSi* + H*, by C–H scission", "doubts": ["Some of these results are doubtful; see the notes after them."], "sort": "scission of one of its C–H bonds", "lengths_at_its_top_Å": {"C–H, parting": 2.1}, "bader_charge_of_the_gas's_atoms_at_its_end_e": -0.26, "barrier_eV": {"r²SCAN+rVV10": 0.96, "rev-vdW-DF2": 0.87, "optB88-vdW": 0.94, "spread": "0.09 eV (9%)"}, "top_eV": {"r²SCAN+rVV10": 0.03, "rev-vdW-DF2": 0.21, "optB88-vdW": 0.13, "spread": "0.18 eV"}, "reaction_energy_eV": {"r²SCAN+rVV10": -0.37, "rev-vdW-DF2": -0.09, "optB88-vdW": -0.17, "spread": "0.28 eV (76%)"}, "vibrations": "calculated", "log10_prefactor_per_second_at_250_C": 13.2, "notes_on_the_results": {"doubts": ["By r²SCAN+rVV10 at 250 °C its H could return within a second, so its rate holds only if that H is carried off."]}}, "log10_rate_of_the_fastest_reaction_per_site_per_second": {"r²SCAN+rVV10": [0.8, 0.7, 0.7], "rev-vdW-DF2": [-1.3, -1.0, -0.8], "optB88-vdW": [-0.3, -0.2, -0.1], "spread": [2.1, 1.7, 1.5]}, "other_reactions": [{"equation": "SiMe₃(NMe₂) → SiMe₃* + NMe₂*", "r²SCAN+rVV10": {"top_eV": 0.87, "reaction_energy_eV": -0.45}}]}, "SiO₂": {"cell": "1.45 nm², 101 atoms before the gas, 1×1 k-points and 540 eV", "whole_molecule": {"held_by": "1 hydrogen bond between its N and the face's H", "shortest_distances_Å": {"its N to the face's H": 1.61}, "its_most_stretched_bond": "Si–N, by 3%", "bader_charge_of_the_bound_molecule_e": 0.12, "binding_energy_eV": {"r²SCAN+rVV10": -1.08, "rev-vdW-DF2": -1.06, "optB88-vdW": -1.3, "HSE06-D3(BJ)": -1.18, "ωB97M-V": -1.06, "spread": "0.24 eV (22%)"}, "vibrations": "calculated", "desorption": {"log10_prefactor_per_second_at_250_C": 18.4, "log10_rate_constant_per_second": {"r²SCAN+rVV10": [6.5, 8.8, 10.3], "rev-vdW-DF2": [6.8, 9.0, 10.5], "optB88-vdW": [4.0, 6.7, 8.6], "HSE06-D3(BJ)": [5.4, 7.9, 9.6], "ωB97M-V": [6.9, 9.1, 10.6], "spread": [2.9, 2.4, 2.0]}}}, "fastest_reaction_by_r²SCAN+rVV10_at_250_C": {"equation": "O–H* + SiMe₃(NMe₂) → O–SiMe₃* + HNMe₂", "doubts": ["Some of these results are doubtful; see the notes after them."], "sort": "exchange of its NMe₂ with the face's O–H", "lengths_at_its_top_Å": {"O–H, parting": 2.16, "H–N, forming": 1.02, "Si–O, forming": 1.93}, "barrier_eV": {"r²SCAN+rVV10": 0.45, "rev-vdW-DF2": 0.48, "optB88-vdW": 0.43, "HSE06-D3(BJ)": 0.54, "ωB97M-V": 0.38, "spread": "0.16 eV (36%)"}, "top_eV": {"r²SCAN+rVV10": -0.64, "rev-vdW-DF2": -0.59, "optB88-vdW": -0.87, "HSE06-D3(BJ)": -0.64, "ωB97M-V": -0.68, "spread": "0.28 eV (44%)"}, "reaction_energy_with_the_by_product_in_the_gas_eV": {"r²SCAN+rVV10": -0.99, "rev-vdW-DF2": -0.92, "optB88-vdW": -1.02, "HSE06-D3(BJ)": -1.01, "ωB97M-V": -1.0, "spread": "0.10 eV (10%)"}, "desorption_barrier_of_the_by_product_eV": {"r²SCAN+rVV10": 0.51, "rev-vdW-DF2": 0.47, "optB88-vdW": 0.66, "HSE06-D3(BJ)": 0.54, "ωB97M-V": 0.54, "spread": "0.19 eV (37%)"}, "vibrations": "calculated", "log10_prefactor_per_second_at_250_C": 12.1, "notes_on_the_results": {"doubts": ["An approximate top stands in for its transition state, so its rate is rough.", "Its top is a saddle that a separate search of ours found, and wasn't converged again here."]}}, "log10_rate_of_the_fastest_reaction_per_site_per_second": {"r²SCAN+rVV10": [4.4, 3.3, 2.6], "rev-vdW-DF2": [3.8, 2.8, 2.2], "optB88-vdW": [5.2, 5.1, 4.4], "HSE06-D3(BJ)": [4.1, 3.3, 2.6], "ωB97M-V": [4.8, 3.7, 2.9], "spread": [1.4, 2.3, 2.2]}}}, "inhibitor_layers": {"Cu(111)": {"form": "a layer of SiC₅H₁₄N from SiMe₃(NMe₂), held by C–Cu bonds (SiMe₃(NMe₂) → SiC₅H₁₄N* + ½ H₂)", "height_Å": 6.2, "bonds_to_the_face": {"C–Cu": {"for_each_molecule": 1.5, "mean_Å": 2.17}, "N–Cu": {"for_each_molecule": 0.2, "mean_Å": 2.19}}, "share_of_the_face_hidden_from_above": 0.98, "widest_opening_from_above_Å": 0.5, "widest_opening_with_one_missing_Å": 5.2, "energy_of_adding_the_first_eV": {"r²SCAN+rVV10": -0.1, "rev-vdW-DF2": 0.21, "optB88-vdW": 0.15, "spread": "0.31 eV (310%)"}, "notes_on_the_results": {"doubts": ["By r²SCAN+rVV10 this form wouldn't be taken up in 100 s at 100 Pa and then stay for a second, between 100 and 300 °C, so the layer may not form.", "At 200 °C, with the inhibitor at 100 Pa and what it gives off at 0.1 Pa, this layer's free energy is about 2.2 eV a cell above that of the clean face, by r²SCAN+rVV10 and a lone molecule's thermal terms. So it would fill only with more of the inhibitor, or less of that gas."]}}, "SiO₂": {"form": "a layer of SiC₃H₉ from SiMe₃(NMe₂), held by Si–O bonds, in place of some of the face's H (SiMe₃(NMe₂) + H* → SiC₃H₉* + C₂H₇N)", "molecules_in_the_cell": 4, "molecules_per_nm2": 2.8, "height_Å": 3.1, "bonds_to_the_face": {"Si–O": {"for_each_molecule": 1.0, "mean_Å": 1.67}}, "share_of_the_face_hidden_from_above": 0.79, "widest_opening_from_above_Å": 3.2, "widest_opening_with_one_missing_Å": 5.1, "face's_protons_left_in_the_cell": {"O–H": 2}, "energy_of_adding_the_first_eV": {"r²SCAN+rVV10": -1.06, "rev-vdW-DF2": -0.97, "optB88-vdW": -1.11, "HSE06-D3(BJ)": -1.12, "ωB97M-V": -1.06, "spread": "0.15 eV (14%)"}, "loss_by_heat": {"equation": "C₃H₉OSi* + H* → C₃H₁₀OSi", "doubts": ["Some of these results are doubtful; see the notes after them."], "top_eV": {"r²SCAN+rVV10": 1.49, "rev-vdW-DF2": 1.39, "optB88-vdW": 1.46, "HSE06-D3(BJ)": 1.59, "ωB97M-V": 1.52, "spread": "0.20 eV (13%)"}, "reaction_energy_with_the_by_product_in_the_gas_eV": {"r²SCAN+rVV10": 2.16, "rev-vdW-DF2": 1.95, "optB88-vdW": 2.21, "HSE06-D3(BJ)": 2.31, "ωB97M-V": 2.17, "spread": "0.36 eV (17%)"}, "vibrations": "calculated and estimated", "log10_rate_per_molecule_per_second": {"r²SCAN+rVV10": [-5.6, -1.4, 1.1], "rev-vdW-DF2": [-3.7, -0.4, 1.9], "optB88-vdW": [-6.0, -1.5, 1.2], "HSE06-D3(BJ)": [-7.2, -2.5, 0.2], "ωB97M-V": [-5.7, -1.7, 0.8], "spread": [3.5, 2.1, 1.7]}, "notes_on_the_results": {"doubts": ["Its top has no imaginary vibration among the atoms that were moved, so it's very flat, or needs more of the face to move.", "A path with a saddle 0.28 eV lower was passed over, for its poorer product or its other stages.", "The step C₃H₉OSi* + H* → C₃H₁₀OSi uses up a cell's 2 remaining acidic H, so by itself it can take at most 2 of its 4 molecules, and only thins the layer.", "The layer is crowded, in that its weakest molecule gains 0.4 eV less than a lone one in r²SCAN+rVV10. Any one molecule's loss can relieve that, so a fast loss may only thin the layer."]}}, "loss_by_H₂O": {"equation": "C₃H₉Si* + H₂O → C₃H₁₀OSi + H*", "doubts": ["Some of these results are doubtful; see the notes after them."], "top_eV": {"rev-vdW-DF2": 1.15, "HSE06-D3(BJ)": 1.27, "ωB97M-V": 1.22}, "reaction_energy_with_the_by_product_in_the_gas_eV": {"rev-vdW-DF2": 0.29, "optB88-vdW": 0.51, "HSE06-D3(BJ)": 0.46, "ωB97M-V": 0.45}, "vibrations": "calculated", "log10_rate_per_molecule_per_second": {"rev-vdW-DF2": [-12.5, -9.8], "HSE06-D3(BJ)": [-14.0, -11.0, -9.0], "ωB97M-V": [-13.4, -10.5, -8.6]}, "notes_on_the_results": {"doubts": ["The layer is crowded, in that its weakest molecule gains 0.4 eV less than a lone one in r²SCAN+rVV10. Any one molecule's loss can relieve that, so a fast loss may only thin the layer."]}}}}, "precursor_on_a_full_layer": {"Cu(111)": "It wasn't calculated, since this layer isn't shown to stay at any of these temperatures, by any of the methods.", "SiO₂": {"note": "These take the layer as given, though r²SCAN+rVV10 doesn't show it to stay at 350 °C.", "cell": "1.45 nm², with 149 atoms in the slab and its layer, 1×1 k-points and a cutoff of 540 eV", "not_searched": ["The clean face's reaction O–H* + Si(OH)(OtBu)₃ → O–Si(OtBu)₃* + H₂O wasn't searched here.", "The clean face's reaction O–H* + Si(OH)(OtBu)₃ → O–Si(OH)(OtBu)₂* + tBuOH wasn't searched here."], "whole_molecule": {"held_by": "no bond or hydrogen bond, going by distances", "shortest_distances_Å": {"its H to an inhibitor's C": 2.5}, "height_of_its_Si_above_the_undisturbed_layer's_highest_heavy_atom_Å": 2.0, "bader_charge_of_the_bound_molecule_e": -0.01, "binding_energy_eV": {"r²SCAN+rVV10": -0.74, "rev-vdW-DF2": -0.68, "optB88-vdW": -1.04, "HSE06-D3(BJ)": -0.8, "ωB97M-V": -0.83, "spread": "0.36 eV (49%)"}, "vibrations": "estimated", "desorption": {"log10_rate_constant_per_second": {"r²SCAN+rVV10": [12.2, "at once", "at once"], "rev-vdW-DF2": [12.9, "at once", "at once"], "optB88-vdW": [8.5, 10.7, 12.1], "HSE06-D3(BJ)": [11.4, 13.0, "at once"], "ωB97M-V": [11.1, 12.7, "at once"], "spread": [4.4, null, null]}}}, "fastest_reaction_by_r²SCAN+rVV10_at_250_C": {"equation": "OH* + Si(OH)(OtBu)₃ → C₁₂H₂₇O₄Si* + H₂O", "sort": "condensation of its O–H with the face's O–H group", "lengths_at_its_top_Å": {"O–H, parting": 1.47, "Si–O, parting": 1.78, "H–O, forming": 1.04, "Si–O, forming": 2.02}, "barrier_eV": {"r²SCAN+rVV10": 2.79, "rev-vdW-DF2": 3.0, "optB88-vdW": 2.85, "HSE06-D3(BJ)": 2.97, "ωB97M-V": 2.61, "spread": "0.39 eV (14%)"}, "top_eV": {"r²SCAN+rVV10": 2.05, "rev-vdW-DF2": 2.33, "optB88-vdW": 1.8, "HSE06-D3(BJ)": 2.17, "ωB97M-V": 1.78, "spread": "0.55 eV (27%)"}, "reaction_energy_with_the_by_product_in_the_gas_eV": {"r²SCAN+rVV10": 1.9, "rev-vdW-DF2": 2.2, "optB88-vdW": 1.62, "HSE06-D3(BJ)": 1.92, "ωB97M-V": 1.45, "spread": "0.75 eV (39%)"}, "vibrations": "estimated", "log10_prefactor_per_second_at_250_C": 10.7, "notes_on_the_results": {"doubts": ["In the learned potential its products didn't keep the equation's bonds while they lay together on the surface, so only their energy apart is given."]}}, "log10_rate_of_the_fastest_reaction_per_site_per_second": {"r²SCAN+rVV10": [-30.3, -25.5, -22.2], "rev-vdW-DF2": [-33.6, -28.1, -24.4], "optB88-vdW": [-27.3, -23.1, -20.2], "HSE06-D3(BJ)": [-31.7, -26.6, -23.1], "ωB97M-V": [-27.1, -22.9, -20.0], "spread": [6.5, 5.2, 4.4]}, "other_reactions": [{"equation": "Si(OH)(OtBu)₃ → C₁₂H₂₇O₄Si* + H*, by O–H scission, and then H₂O leaves to the gas", "doubts": ["Its way in between the inhibitors wasn't followed all the way from the gas, and may have a higher point.", "Some of these results are doubtful; see the notes after them."], "r²SCAN+rVV10": {"top_eV": 2.12, "reaction_energy_with_the_by_product_in_the_gas_eV": 2.13}, "notes_on_the_results": {"doubts": ["Its saddle wasn't followed down to the reactants and the products."]}}]}}, "precursor_on_a_layer_with_one_molecule_missing": {"Cu(111)": "It wasn't calculated, since this layer isn't shown to stay at any of these temperatures, by any of the methods.", "SiO₂": {"note": "These take the layer as given, though r²SCAN+rVV10 doesn't show it to stay at 350 °C.", "cell": "1.45 nm², with 137 atoms in the slab and its layer, 1×1 k-points and a cutoff of 540 eV", "not_searched": ["The clean face's reaction O–H* + Si(OH)(OtBu)₃ → O–Si(OtBu)₃* + H₂O wasn't searched here.", "The clean face's reaction O–H* + Si(OH)(OtBu)₃ → O–Si(OH)(OtBu)₂* + tBuOH wasn't searched here."], "whole_molecule": {"held_by": "hydrogen bonding of its H to the face's O", "shortest_distances_Å": {"its H to the face's O": 1.84}, "height_of_its_Si_above_the_undisturbed_layer's_highest_heavy_atom_Å": 1.2, "bader_charge_of_the_bound_molecule_e": -0.01, "binding_energy_eV": {"r²SCAN+rVV10": -0.93, "rev-vdW-DF2": -0.87, "optB88-vdW": -1.3, "HSE06-D3(BJ)": -1.0, "ωB97M-V": -1.03, "spread": "0.43 eV (46%)"}, "vibrations": "estimated", "desorption": {"log10_prefactor_per_second_at_250_C": 19.7, "log10_rate_constant_per_second": {"r²SCAN+rVV10": [9.9, 11.8, 13.0], "rev-vdW-DF2": [10.7, 12.4, "at once"], "optB88-vdW": [5.5, 8.3, 10.1], "HSE06-D3(BJ)": [9.0, 11.1, 12.4], "ωB97M-V": [8.7, 10.8, 12.2], "spread": [5.2, 4.1, null]}}}, "fastest_reaction_by_r²SCAN+rVV10_at_250_C": {"equation": "OH* + Si(OH)(OtBu)₃ → C₁₂H₂₇O₄Si* + H₂O", "sort": "condensation of its O–H with the face's O–H group", "lengths_at_its_top_Å": {"O–H, parting": 1.29, "Si–O, parting": 1.8, "H–O, forming": 1.14, "Si–O, forming": 1.9}, "barrier_eV": {"r²SCAN+rVV10": 1.55, "rev-vdW-DF2": 1.6, "optB88-vdW": 1.56, "HSE06-D3(BJ)": 1.65, "ωB97M-V": 1.55, "spread": "0.10 eV (6%)"}, "top_eV": {"r²SCAN+rVV10": 0.62, "rev-vdW-DF2": 0.74, "optB88-vdW": 0.27, "HSE06-D3(BJ)": 0.65, "ωB97M-V": 0.52, "spread": "0.47 eV (76%)"}, "reaction_energy_with_the_by_product_in_the_gas_eV": {"r²SCAN+rVV10": 0.35, "rev-vdW-DF2": 0.49, "optB88-vdW": 0.0, "HSE06-D3(BJ)": 0.27, "ωB97M-V": 0.09, "spread": "0.49 eV (140%)"}, "desorption_barrier_of_the_by_product_eV": {"r²SCAN+rVV10": 0.37, "rev-vdW-DF2": 0.24, "optB88-vdW": 0.34, "HSE06-D3(BJ)": 0.19, "ωB97M-V": 0.36, "spread": "0.18 eV (49%)"}, "vibrations": "calculated and estimated", "log10_prefactor_per_second_at_250_C": 12.4}, "log10_rate_of_the_fastest_reaction_per_site_per_second": {"r²SCAN+rVV10": [-10.7, -9.3, -8.3], "rev-vdW-DF2": [-12.0, -10.4, -9.2], "optB88-vdW": [-6.4, -5.8, -5.4], "HSE06-D3(BJ)": [-10.9, -9.5, -8.5], "ωB97M-V": [-9.4, -8.2, -7.4], "spread": [5.6, 4.6, 3.8]}, "other_reactions": [{"equation": "Si(OH)(OtBu)₃ → C₁₂H₂₇O₄Si* + H*, by O–H scission", "r²SCAN+rVV10": {"top_eV": 0.76, "reaction_energy_eV": -1.0}}, {"equation": "O–[C₃H₉Si]* + Si(OH)(OtBu)₃ → O–Si(OtBu)₃* + [C₃H₉Si]OH, where the inhibitor's group is in square brackets", "doubts": ["Its way in between the inhibitors wasn't followed all the way from the gas, and may have a higher point."], "r²SCAN+rVV10": {"reaction_energy_with_the_by_product_in_the_gas_eV": 0.36}}]}}, "comparison": {"about": "These are calculated steps on ideal slabs, and no forecast of whether or where a film grows, even where the methods agree. A rule that we built on such steps called 22 of 50 published cases of selective deposition rightly (44%), where always saying “no selectivity” gets 25. What follows comes from the same states as the rates above. The precursor's uptake is how often an empty site gains it for at least a second. Where the bound molecule stays that long, every collision is assumed to count, less any that a calculated saddle before that state turns back. Otherwise it's the collisions times the chance of its likeliest reaction that leaves its central atom there. It has a range where a product can fall back or carry that atom off, or where the whole molecule, if it ignored its neighbours, would fill most sites but leaves within a second, as the further step that uses that state up takes a second or no time. Where r²SCAN+rVV10 has a by-product leave within that second, its calculated exit is the further step, and gives no range. By our own criterion the inhibitor stays where a lone molecule takes the layer's form within 100 s at 100 Pa, and then can't return to the gas within a second. A form that loses an H to a metal, or an acidic one to a bare metallic nitride's N or a metal's adsorbed O (whose hop to the metal is assumed), stays instead unless it's over 0.2 eV uphill in free energy, with that H adsorbed or gone as H₂ at 0.1 Pa, and always where we lack the H's energy. The layer is then taken to be complete, unless heat removes one of its molecules, or takes one over the top of a scission on a metal (other than a β hydrogen's), within a second, which may only thin it, and the precursor then has no rate. Nor has it where a form that wouldn't last crosses such a top, or loses one of two fragments other than H, sooner than it returns to the gas. Otherwise, where no form stays the surface is taken to be clean, though a few molecules may still break there, and where only another form does, whose layer wasn't calculated, the precursor has no rate. A layer is full by our own cut-off on what a further molecule gains, and a missing molecule's site is as it was before the inhibitor came. Further bonds, cross-links and reactions of a molecule's leftover ligands are left out, and only a few sorts of loss were searched. A form that has given off a by-product is assumed not to return, though on a hydroxylated oxide it might, by taking a neighbouring OH's proton.", "the_inhibitor's_fate": {"Cu(111)": {"r²SCAN+rVV10": ["doesn't stay", "doesn't stay", "doesn't stay"], "rev-vdW-DF2": ["doesn't stay", "doesn't stay", "doesn't stay"], "optB88-vdW": ["doesn't stay", "doesn't stay", "doesn't stay"]}, "SiO₂": {"r²SCAN+rVV10": ["stays", "stays", "is thinned by heat"], "rev-vdW-DF2": ["stays", "stays", "is thinned by heat"], "optB88-vdW": ["stays", "stays", "is thinned by heat"], "HSE06-D3(BJ)": ["stays", "stays", "is thinned by heat"], "ωB97M-V": ["stays", "stays", "is thinned by heat"]}}, "log10_of_the_precursor's_uptake_on_Cu(111)_over_that_on_SiO₂": {"without the inhibitor": {"r²SCAN+rVV10": ["-0.1 to 4.1", "4.2 to 5.6", "3.9 to 5.7"], "rev-vdW-DF2": ["-4.5 to 1.0", "0.8 to 3.1", "0.9 to 2.9"], "optB88-vdW": [-1.5, "-2.3 to 1.6", "0.0 to 1.8"], "spread": [5.6, 6.5, 3.9]}}, "at_250_C": {"the inhibitor": "By r²SCAN+rVV10, on Cu(111) the inhibitor doesn't stay, and on SiO₂ it stays. On SiO₂ the inhibitor's own barrier is rough, as its top is no saddle. On SiO₂ heat removes a better-held molecule of the layer in very roughly 10^1 s (C₃H₉OSi* + H* → C₃H₁₀OSi, +2.2 eV), but that uses up the acidic H, and so only thins it. What that leaves can differ from the calculated gap. On SiO₂ one more molecule would still lower the free energy, by about 0.5 eV. On SiO₂ our full layer is denser than most measured trimethylsilyl layers on silica, so a real one may block far less. The film's own surface is like SiO₂, so in this model further doses of the inhibitor would fare on the film as they do there.", "without the inhibitor": "By r²SCAN+rVV10, on Cu(111) the precursor is taken up by reacting (Si(OH)(OtBu)₃ → C₁₂H₂₇O₄Si* + H*, by O–H scission), at about 10^4 s⁻¹. On SiO₂ the precursor is taken up by reacting (Si(OH)(OtBu)₃ → C₁₂H₂₇O₄Si* + H*, by O–H scission, opening one of the face's Si–O bonds), at about 10^-2 s⁻¹, or at about 10^-1 s⁻¹ if that product, which can fall back, is used up at once. Its calculated uptake is at least tenfold faster on Cu(111) by r²SCAN+rVV10, but left undecided between the two by rev-vdW-DF2 and optB88-vdW. It's over 1 s⁻¹ on both by optB88-vdW."}}, "run_times": {"about": "Measured hours of all the calculations that this pair draws on, most of which other records share. A card is a GPU.", "programs": ["dft", "dft", "PET-MAD-S 1.6.0", "simple-dftd3 1.7"], "r²SCAN+rVV10": {"core_hours": 1907.5}, "rev-vdW-DF2": {"core_hours": 148.4}, "optB88-vdW": {"core_hours": 135.3}, "HSE06-D3(BJ)": {"core_hours": 60.12, "card_hours": 0.13}, "ωB97M-V": {"core_hours": 167.05, "card_hours": 0.24}, "searches, and other runs": {"core_hours": 677.45, "card_hours": 0.29}}}